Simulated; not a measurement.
{"material": "amorphous Si₀.₈Al₀.₂O₁.₉ on 4H-SiC", "family": "amorphous insulators on GaN and silicon carbide", "design": {"channel": "4H-SiC", "host": "Si", "guest": "Al", "share": 0.2, "nitrogen": 0}, "what": "one periodic stack of amorphous Si₀.₈Al₀.₂O₁.₉ and 4H-SiC(0001), with two interfaces", "formula": "Al8C120H24O88Si152", "method": "Quenched from the melt with the learned potential PET-MAD, and partly relaxed in r²SCAN with the channel's inner planes held. The barriers use this stack's line-up, HSE06 edges for the channel, and dielectric-dependent PBE0 edges for the vibrating glass. The channel is two mirrored halves, whose backs are capped with hydrogen and face each other across a gap.", "check_against_measurements": {"summary": "Barriers for holes were compared with 18 photoemission values from three groups, mostly of simple oxides on GaN. A change of insulator within one group's values was 0.63 eV off, against 1.03 eV for predicting no change, but among the metal oxides alone it was hardly better than predicting no change. Barriers for electrons failed the same check (1.6 eV off, no better than no change), and oxynitrides, the interface's own dipole and the other properties are unchecked.", "properties": {"barrier for holes": {"bar": "missed, with an error in a change of 0.63 eV, where 0.5 was allowed and predicting no change gives 1.03", "least_change_taken_as_resolved": "0.65 eV"}}, "failed": {"barrier for electrons": "an error in a change of 1.63 eV, against a bar of 0.50 and 1.60 for predicting no change"}}, "known_limit": "Against 12 measured cases on GaN and SiC, ten of this method's conduction edges were within about 0.8 eV, as often high as low. MgO's was about 3 eV too low, and that of an oxide of Al and Ti 1.5 eV too high. So a change in the barrier for electrons between insulators was no better than predicting none.", "caveats": ["By our own rule, a cell is partly crystallised if its cations' strongest Bragg peak is over half a perfect crystal's. Glassy ones have 0.15 to 0.4 of it, and some lie between.", "The hybrid's gaps of these glasses can miss those of real films by about 2 eV either way. Silica's is 9.9 eV against a measured 8.9 (Afanas'ev and Stesmans, 2000), and MgO's barriers on GaN are 2.3 eV for holes and 0.1 for electrons, against a measured 1.2 and 2.8 (Supardan and colleagues, 2019)."], "against_photoemission": "This very pair wasn't compared. In the check's SiO₂ on 4H-SiC, the insulator's conduction edge over the channel's valence edge is 0.13 eV above one group's measured value, and the barrier for holes is 0.88 eV above one group's measured value. This design may miss by another amount.", "quench_ps": 13.8, "partly_crystallised": false, "strongest_bragg_peak_of_the_cations": 0.372, "barriers_ev": {"electrons": 2.212, "holes": 3.628}, "r2scan_gap_at_one_k_point_ev": 2.927, "largest_force_left_ev_angstrom": 0.111, "structure_from_learned_potential": {"lattice_angstrom": [[9.228, 5.328, 0.0], [-9.228, 5.328, 0.0], [0.0, 0.0, 46.596]], "sites_fractional": [["Si", 0.0011, 0.5071, 0.5884], ["Si", 0.1736, 0.8417, 0.5902], ["Si", 0.9926, 0.9981, 0.5893], ["Si", 0.1734, 0.344, 0.589], ["Si", 0.335, 0.669, 0.5879], ["Si", 0.329, 0.1706, 0.5922], ["Si", 0.5098, 0.507, 0.5884], ["Si", 0.6656, 0.8369, 0.5845], ["Si", 0.5027, 0.0047, 0.5869], ["Si", 0.6659, 0.3314, 0.5878], ["Si", 0.8355, 0.6708, 0.5863], ["Si", 0.8342, 0.1701, 0.5863], ["C", 0.1689, 0.6726, 0.5754], ["C", 0.3353, 0.0073, 0.576], ["C", 0.1628, 0.1688, 0.5772], ["C", 0.3402, 0.505, 0.5745], ["C", 0.4977, 0.8358, 0.574], ["C", 0.4984, 0.3338, 0.5763], ["C", 0.6696, 0.6705, 0.5727], ["C", 0.8344, 0.004, 0.5733], ["C", 0.6681, 0.1691, 0.5727], ["C", 0.8322, 0.5013, 0.575], ["C", 0.0053, 0.8383, 0.5752], ["C", 0.0037, 0.3399, 0.5755], ["Si", 0.167, 0.6681, 0.5345], ["Si", 0.3333, 0.0017, 0.5348], ["Si", 0.1659, 0.1668, 0.5352], ["Si", 0.3348, 0.5008, 0.5342], ["Si", 0.499, 0.8335, 0.5336], ["Si", 0.499, 0.3326, 0.5349], ["Si", 0.6667, 0.6666, 0.5332], ["Si", 0.8342, 0.0009, 0.5334], ["Si", 0.6666, 0.1669, 0.5332], ["Si", 0.8329, 0.4999, 0.5341], ["Si", 0.0017, 0.8347, 0.5344], ["Si", 0.001, 0.3347, 0.5344], ["C", 0.1667, 0.5, 0.5207], ["C", 0.3333, 0.8333, 0.5207], ["C", 0.1667, 1.0, 0.5207], ["C", 0.3333, 0.3333, 0.5207], ["C", 0.5, 0.6667, 0.5207], ["C", 0.5, 0.1667, 0.5207], ["C", 0.6667, 0.5, 0.5207], ["C", 0.8333, 0.8333, 0.5207], ["C", 0.6667, 1.0, 0.5207], ["C", 0.8333, 0.3333, 0.5207], ["C", 0.0, 0.6667, 0.5207], ["C", 0.0, 0.1667, 0.5207], ["Si", 0.1667, 0.5, 0.4801], ["Si", 0.3333, 0.8333, 0.4801], ["Si", 0.1667, 1.0, 0.4801], ["Si", 0.3333, 0.3333, 0.4801], ["Si", 0.5, 0.6667, 0.4801], ["Si", 0.5, 0.1667, 0.4801], ["Si", 0.6667, 0.5, 0.4801], ["Si", 0.8333, 0.8333, 0.4801], ["Si", 0.6667, 1.0, 0.4801], ["Si", 0.8333, 0.3333, 0.4801], ["Si", 0.0, 0.6667, 0.4801], ["Si", 0.0, 0.1667, 0.4801], ["C", 0.1667, 0.6667, 0.4665], ["C", 0.3333, 0.0, 0.4665], ["C", 0.1667, 0.1667, 0.4665], ["C", 0.3333, 0.5, 0.4665], ["C", 0.5, 0.8333, 0.4665], ["C", 0.5, 0.3333, 0.4665], ["C", 0.6667, 0.6667, 0.4665], ["C", 0.8333, 0.0, 0.4665], ["C", 0.6667, 0.1667, 0.4665], ["C", 0.8333, 0.5, 0.4665], ["C", 0.0, 0.8333, 0.4665], ["C", 0.0, 0.3333, 0.4665], ["Si", 0.1667, 0.6667, 0.426], ["Si", 0.3333, 0.0, 0.426], ["Si", 0.1667, 0.1667, 0.426], ["Si", 0.3333, 0.5, 0.426], ["Si", 0.5, 0.8333, 0.426], ["Si", 0.5, 0.3333, 0.426], ["Si", 0.6667, 0.6667, 0.426], ["Si", 0.8333, 0.0, 0.426], ["Si", 0.6667, 0.1667, 0.426], ["Si", 0.8333, 0.5, 0.426], ["Si", 0.0, 0.8333, 0.426], ["Si", 0.0, 0.3333, 0.426], ["C", 1.0, 0.5, 0.4126], ["C", 0.1667, 0.8333, 0.4126], ["C", 0.0, 0.0, 0.4126], ["C", 0.1667, 0.3333, 0.4126], ["C", 0.3333, 0.6667, 0.4126], ["C", 0.3333, 0.1667, 0.4126], ["C", 0.5, 0.5, 0.4126], ["C", 0.6667, 0.8333, 0.4126], ["C", 0.5, 1.0, 0.4126], ["C", 0.6667, 0.3333, 0.4126], ["C", 0.8333, 0.6667, 0.4126], ["C", 0.8333, 0.1667, 0.4126], ["Si", 1.0, 0.5, 0.372], ["Si", 0.1667, 0.8333, 0.372], ["Si", 0.0, 0.0, 0.372], ["Si", 0.1667, 0.3333, 0.372], ["Si", 0.3333, 0.6667, 0.372], ["Si", 0.3333, 0.1667, 0.372], ["Si", 0.5, 0.5, 0.372], ["Si", 0.6667, 0.8333, 0.372], ["Si", 0.5, 1.0, 0.372], ["Si", 0.6667, 0.3333, 0.372], ["Si", 0.8333, 0.6667, 0.372], ["Si", 0.8333, 0.1667, 0.372], ["C", 0.1667, 0.6667, 0.3584], ["C", 0.3333, 0.0, 0.3584], ["C", 0.1667, 0.1667, 0.3584], ["C", 0.3333, 0.5, 0.3584], ["C", 0.5, 0.8333, 0.3584], ["C", 0.5, 0.3333, 0.3584], ["C", 0.6667, 0.6667, 0.3584], ["C", 0.8333, 0.0, 0.3584], ["C", 0.6667, 0.1667, 0.3584], ["C", 0.8333, 0.5, 0.3584], ["C", 0.0, 0.8333, 0.3584], ["C", 0.0, 0.3333, 0.3584], ["H", 0.1667, 0.6667, 0.3355], ["H", 0.3333, 0.0, 0.3355], ["H", 0.1667, 0.1667, 0.3355], ["H", 0.3333, 0.5, 0.3355], ["H", 0.5, 0.8333, 0.3355], ["H", 0.5, 0.3333, 0.3355], ["H", 0.6667, 0.6667, 0.3355], ["H", 0.8333, 0.0, 0.3355], ["H", 0.6667, 0.1667, 0.3355], ["H", 0.8333, 0.5, 0.3355], ["H", 0.0, 0.8333, 0.3355], ["H", 0.0, 0.3333, 0.3355], ["Si", 0.0024, 0.4998, 0.0009], ["Si", 0.1629, 0.8328, 0.9978], ["Si", 0.9962, 0.0137, 0.9991], ["Si", 0.1769, 0.3417, 0.0001], ["Si", 0.3352, 0.6739, 0.0012], ["Si", 0.3268, 0.1617, 0.9989], ["Si", 0.5016, 0.5025, 0.0009], ["Si", 0.6661, 0.8334, 0.9981], ["Si", 0.5025, 0.0067, 0.0002], ["Si", 0.666, 0.338, 0.0031], ["Si", 0.8382, 0.6693, 0.9977], ["Si", 0.8287, 0.1698, 0.001], ["C", 0.1657, 0.6691, 0.0138], ["C", 0.3312, 0.9983, 0.0123], ["C", 0.1678, 0.1713, 0.0134], ["C", 0.3374, 0.5074, 0.0144], ["C", 0.5035, 0.8392, 0.013], ["C", 0.4945, 0.3318, 0.0136], ["C", 0.6704, 0.669, 0.0121], ["C", 0.8271, 0.0013, 0.0134], ["C", 0.6656, 0.1704, 0.0156], ["C", 0.8366, 0.504, 0.0139], ["C", 0.9999, 0.8418, 0.0114], ["C", 0.0032, 0.3333, 0.0126], ["Si", 0.1663, 0.6674, 0.0541], ["Si", 0.3326, 0.9994, 0.0535], ["Si", 0.1669, 0.1672, 0.0539], ["Si", 0.3339, 0.5012, 0.0545], ["Si", 0.5012, 0.8347, 0.0538], ["Si", 0.4982, 0.3324, 0.0542], ["Si", 0.668, 0.6675, 0.0534], ["Si", 0.8317, 0.9995, 0.0539], ["Si", 0.6663, 0.1667, 0.055], ["Si", 0.8344, 0.5014, 0.0542], ["Si", 0.9999, 0.8351, 0.0529], ["Si", 0.0007, 0.3332, 0.0539], ["C", 0.1667, 0.5, 0.0674], ["C", 0.3333, 0.8333, 0.0674], ["C", 0.1667, 1.0, 0.0674], ["C", 0.3333, 0.3333, 0.0674], ["C", 0.5, 0.6667, 0.0674], ["C", 0.5, 0.1667, 0.0674], ["C", 0.6667, 0.5, 0.0674], ["C", 0.8333, 0.8333, 0.0674], ["C", 0.6667, 1.0, 0.0674], ["C", 0.8333, 0.3333, 0.0674], ["C", 0.0, 0.6667, 0.0674], ["C", 0.0, 0.1667, 0.0674], ["Si", 0.1667, 0.5, 0.1081], ["Si", 0.3333, 0.8333, 0.1081], ["Si", 0.1667, 1.0, 0.1081], ["Si", 0.3333, 0.3333, 0.1081], ["Si", 0.5, 0.6667, 0.1081], ["Si", 0.5, 0.1667, 0.1081], ["Si", 0.6667, 0.5, 0.1081], ["Si", 0.8333, 0.8333, 0.1081], ["Si", 0.6667, 1.0, 0.1081], ["Si", 0.8333, 0.3333, 0.1081], ["Si", 0.0, 0.6667, 0.1081], ["Si", 0.0, 0.1667, 0.1081], ["C", 0.1667, 0.6667, 0.1216], ["C", 0.3333, 0.0, 0.1216], ["C", 0.1667, 0.1667, 0.1216], ["C", 0.3333, 0.5, 0.1216], ["C", 0.5, 0.8333, 0.1216], ["C", 0.5, 0.3333, 0.1216], ["C", 0.6667, 0.6667, 0.1216], ["C", 0.8333, 0.0, 0.1216], ["C", 0.6667, 0.1667, 0.1216], ["C", 0.8333, 0.5, 0.1216], ["C", 0.0, 0.8333, 0.1216], ["C", 0.0, 0.3333, 0.1216], ["Si", 0.1667, 0.6667, 0.1621], ["Si", 0.3333, 0.0, 0.1621], ["Si", 0.1667, 0.1667, 0.1621], ["Si", 0.3333, 0.5, 0.1621], ["Si", 0.5, 0.8333, 0.1621], ["Si", 0.5, 0.3333, 0.1621], ["Si", 0.6667, 0.6667, 0.1621], ["Si", 0.8333, 0.0, 0.1621], ["Si", 0.6667, 0.1667, 0.1621], ["Si", 0.8333, 0.5, 0.1621], ["Si", 0.0, 0.8333, 0.1621], ["Si", 0.0, 0.3333, 0.1621], ["C", 1.0, 0.5, 0.1755], ["C", 0.1667, 0.8333, 0.1755], ["C", 0.0, 0.0, 0.1755], ["C", 0.1667, 0.3333, 0.1755], ["C", 0.3333, 0.6667, 0.1755], ["C", 0.3333, 0.1667, 0.1755], ["C", 0.5, 0.5, 0.1755], ["C", 0.6667, 0.8333, 0.1755], ["C", 0.5, 1.0, 0.1755], ["C", 0.6667, 0.3333, 0.1755], ["C", 0.8333, 0.6667, 0.1755], ["C", 0.8333, 0.1667, 0.1755], ["Si", 1.0, 0.5, 0.2161], ["Si", 0.1667, 0.8333, 0.2161], ["Si", 0.0, 0.0, 0.2161], ["Si", 0.1667, 0.3333, 0.2161], ["Si", 0.3333, 0.6667, 0.2161], ["Si", 0.3333, 0.1667, 0.2161], ["Si", 0.5, 0.5, 0.2161], ["Si", 0.6667, 0.8333, 0.2161], ["Si", 0.5, 1.0, 0.2161], ["Si", 0.6667, 0.3333, 0.2161], ["Si", 0.8333, 0.6667, 0.2161], ["Si", 0.8333, 0.1667, 0.2161], ["C", 0.1667, 0.6667, 0.2297], ["C", 0.3333, 0.0, 0.2297], ["C", 0.1667, 0.1667, 0.2297], ["C", 0.3333, 0.5, 0.2297], ["C", 0.5, 0.8333, 0.2297], ["C", 0.5, 0.3333, 0.2297], ["C", 0.6667, 0.6667, 0.2297], ["C", 0.8333, 0.0, 0.2297], ["C", 0.6667, 0.1667, 0.2297], ["C", 0.8333, 0.5, 0.2297], ["C", 0.0, 0.8333, 0.2297], ["C", 0.0, 0.3333, 0.2297], ["H", 0.1667, 0.6667, 0.2526], ["H", 0.3333, 0.0, 0.2526], ["H", 0.1667, 0.1667, 0.2526], ["H", 0.3333, 0.5, 0.2526], ["H", 0.5, 0.8333, 0.2526], ["H", 0.5, 0.3333, 0.2526], ["H", 0.6667, 0.6667, 0.2526], ["H", 0.8333, 0.0, 0.2526], ["H", 0.6667, 0.1667, 0.2526], ["H", 0.8333, 0.5, 0.2526], ["H", 0.0, 0.8333, 0.2526], ["H", 0.0, 0.3333, 0.2526], ["O", 0.8591, 0.8089, 0.7236], ["O", 0.77, 0.8347, 0.8029], ["O", 0.1813, 0.6312, 0.9221], ["Si", 0.6633, 0.1894, 0.954], ["O", 0.9693, 0.0552, 0.71], ["O", 0.0248, 0.9046, 0.7754], ["O", 0.0611, 0.7042, 0.669], ["O", 0.3091, 0.1703, 0.6269], ["O", 0.4031, 0.5995, 0.7219], ["O", 0.174, 0.5346, 0.8112], ["O", 0.0148, 0.2753, 0.9249], ["O", 0.2126, 0.3654, 0.9653], ["Si", 0.8861, 0.1937, 0.848], ["O", 0.1946, 0.86, 0.6255], ["O", 0.6841, 0.7487, 0.9057], ["O", 0.6722, 0.8337, 0.6191], ["O", 0.678, 0.1515, 0.6681], ["O", 0.8563, 0.6583, 0.9632], ["Si", 0.1863, 0.8668, 0.6604], ["O", 0.3515, 0.3122, 0.923], ["O", 0.3717, 0.8333, 0.7309], ["Si", 0.7997, 0.8131, 0.6338], ["O", 0.8324, 0.6882, 0.6211], ["O", 0.8715, 0.3836, 0.7834], ["O", 0.6932, 0.3427, 0.8734], ["O", 0.4169, 0.0893, 0.7358], ["O", 0.4534, 0.0714, 0.8621], ["Si", 0.2629, 0.1408, 0.9301], ["Si", 0.4944, 0.4166, 0.7641], ["Si", 0.2706, 0.474, 0.7383], ["O", 0.8753, 0.021, 0.7624], ["O", 0.8046, 0.1824, 0.9662], ["O", 0.0397, 0.622, 0.8516], ["O", 0.1509, 0.5164, 0.6662], ["Si", 0.3214, 0.937, 0.7173], ["Si", 0.9719, 0.1112, 0.9333], ["O", 0.2776, 0.3502, 0.8374], ["Al", 0.0492, 0.5277, 0.7836], ["O", 0.837, 0.1634, 0.8134], ["O", 0.1578, 0.3287, 0.7231], ["Al", 0.1296, 0.5274, 0.8485], ["O", 0.727, 0.1189, 0.8637], ["O", 0.8557, 0.7108, 0.8681], ["Si", 0.0196, 0.545, 0.6574], ["O", 0.5247, 0.0182, 0.6219], ["Si", 0.6981, 0.6332, 0.8857], ["O", 0.9944, 0.1326, 0.8573], ["O", 0.5004, 0.8315, 0.9217], ["Si", 0.1445, 0.1766, 0.8399], ["O", 0.4074, 0.5443, 0.6644], ["Si", 0.0396, 0.2268, 0.6995], ["O", 0.3021, 0.575, 0.8631], ["O", 0.1562, 0.8917, 0.7235], ["Si", 0.6134, 0.7001, 0.794], ["Si", 0.8266, 0.9372, 0.7314], ["O", 0.6522, 0.2493, 0.8238], ["Si", 0.7415, 0.3967, 0.9057], ["O", 0.0652, 0.1062, 0.8087], ["Si", 0.7789, 0.2852, 0.6893], ["O", 0.7103, 0.7329, 0.6628], ["O", 0.3047, 0.9829, 0.7879], ["Si", 0.3991, 0.5149, 0.8494], ["O", 0.6659, 0.8251, 0.9628], ["O", 0.2988, 0.136, 0.9641], ["O", 0.344, 0.687, 0.9668], ["Al", 0.3262, 0.5759, 0.7899], ["O", 0.6668, 0.3042, 0.6226], ["O", 0.1564, 0.8656, 0.8774], ["Si", 0.5337, 0.3401, 0.7007], ["Si", 0.447, 0.1104, 0.7703], ["O", 0.6217, 0.5654, 0.7793], ["Al", 0.0031, 0.6527, 0.9471], ["O", 0.3464, 0.4356, 0.7677], ["O", 0.5392, 0.5195, 0.623], ["O", 0.3702, 0.5536, 0.9232], ["O", 0.2344, 0.1146, 0.8564], ["O", 0.1477, 0.8098, 0.9631], ["Si", 0.6243, 0.1893, 0.8565], ["O", 0.8162, 0.167, 0.6213], ["O", 0.9498, 0.9642, 0.6245], ["Si", 0.5674, 0.5681, 0.6571], ["O", 0.6669, 0.9001, 0.7242], ["Si", 0.9347, 0.9722, 0.79], ["O", 0.0019, 0.5244, 0.623], ["O", 0.0911, 0.7038, 0.782], ["O", 0.662, 0.3015, 0.7084], ["O", 0.1979, 0.3784, 0.6235], ["O", 0.1919, 0.5368, 0.7594], ["Si", 0.6693, 0.1593, 0.6342], ["Al", 0.4937, 0.7774, 0.7352], ["Si", 0.1296, 0.86, 0.7926], ["O", 0.5018, 0.7338, 0.7741], ["O", 0.6612, 0.3276, 0.9683], ["O", 0.3313, 0.6606, 0.623], ["O", 0.1155, 0.9694, 0.6706], ["Al", 0.2417, 0.167, 0.6619], ["O", 0.1239, 0.2319, 0.671], ["Al", 0.0416, 0.445, 0.9298], ["O", 0.6868, 0.5129, 0.9087], ["Si", 0.6635, 0.8526, 0.9281], ["O", 0.4631, 0.2683, 0.7791], ["O", 0.9021, 0.2531, 0.7023], ["Si", 0.3593, 0.4319, 0.9446], ["Si", 0.7463, 0.2341, 0.7978], ["O", 0.6766, 0.2364, 0.921], ["O", 0.3316, 0.0718, 0.9091], ["O", 0.8061, 0.0091, 0.9221], ["Si", 0.2946, 0.0289, 0.8755], ["O", 0.5242, 0.0376, 0.965], ["O", 0.5512, 0.553, 0.8649], ["Si", 0.2729, 0.521, 0.6447], ["O", 0.9832, 0.0626, 0.9665], ["O", 0.4697, 0.609, 0.8177], ["Al", 0.0268, 0.9117, 0.7067], ["O", 0.3807, 0.2226, 0.6872], ["O", 0.4966, 0.4959, 0.966], ["Si", 0.3493, 0.6891, 0.9321], ["O", 0.6086, 0.1282, 0.7762], ["O", 0.0957, 0.0785, 0.9201], ["O", 0.9115, 0.4957, 0.9171], ["O", 0.6044, 0.4687, 0.6768], ["O", 0.9827, 0.3601, 0.8559], ["O", 0.8697, 0.4351, 0.672], ["O", 0.0105, 0.502, 0.9653], ["Si", 0.0231, 0.7593, 0.8558], ["O", 0.3291, 0.9276, 0.6809], ["O", 0.0673, 0.8508, 0.8256], ["O", 0.5151, 0.4098, 0.7304]]}, "structure_after_r2scan": {"lattice_angstrom": [[9.228, 5.328, 0.0], [-9.228, 5.328, 0.0], [0.0, 0.0, 46.596]], "sites_fractional": [["Si", 0.9999, 0.5031, 0.5883], ["Si", 0.1723, 0.8374, 0.5897], ["Si", 0.9919, 0.9951, 0.5894], ["Si", 0.1728, 0.3408, 0.5891], ["Si", 0.334, 0.6658, 0.5879], ["Si", 0.3278, 0.1666, 0.592], ["Si", 0.509, 0.5037, 0.5885], ["Si", 0.6648, 0.8341, 0.5848], ["Si", 0.5012, 0.0013, 0.5867], ["Si", 0.6649, 0.3286, 0.588], ["Si", 0.8349, 0.668, 0.5863], ["Si", 0.8335, 0.1672, 0.5863], ["C", 0.1678, 0.6691, 0.5754], ["C", 0.3341, 0.004, 0.5759], ["C", 0.1621, 0.1663, 0.5773], ["C", 0.3395, 0.5024, 0.5747], ["C", 0.4971, 0.8329, 0.5741], ["C", 0.4977, 0.331, 0.5764], ["C", 0.6687, 0.6679, 0.5728], ["C", 0.8336, 0.0014, 0.5734], ["C", 0.6673, 0.1666, 0.5727], ["C", 0.8315, 0.4986, 0.5751], ["C", 0.0047, 0.8356, 0.5752], ["C", 0.0032, 0.3369, 0.5756], ["Si", 0.1668, 0.6674, 0.5345], ["Si", 0.3332, 0.0012, 0.5348], ["Si", 0.1655, 0.1662, 0.5352], ["Si", 0.3348, 0.5003, 0.5342], ["Si", 0.4989, 0.8329, 0.5337], ["Si", 0.4989, 0.3321, 0.5349], ["Si", 0.6665, 0.6662, 0.5333], ["Si", 0.834, 0.0005, 0.5335], ["Si", 0.6665, 0.1666, 0.5333], ["Si", 0.8326, 0.4993, 0.5342], ["Si", 0.0016, 0.8343, 0.5344], ["Si", 0.0009, 0.334, 0.5345], ["C", 0.1667, 0.5, 0.5207], ["C", 0.3333, 0.8333, 0.5207], ["C", 0.1667, 1.0, 0.5207], ["C", 0.3333, 0.3333, 0.5207], ["C", 0.5, 0.6667, 0.5207], ["C", 0.5, 0.1667, 0.5207], ["C", 0.6667, 0.5, 0.5207], ["C", 0.8333, 0.8333, 0.5207], ["C", 0.6667, 1.0, 0.5207], ["C", 0.8333, 0.3333, 0.5207], ["C", 0.0, 0.6667, 0.5207], ["C", 0.0, 0.1667, 0.5207], ["Si", 0.1667, 0.5, 0.4801], ["Si", 0.3333, 0.8333, 0.4801], ["Si", 0.1667, 1.0, 0.4801], ["Si", 0.3333, 0.3333, 0.4801], ["Si", 0.5, 0.6667, 0.4801], ["Si", 0.5, 0.1667, 0.4801], ["Si", 0.6667, 0.5, 0.4801], ["Si", 0.8333, 0.8333, 0.4801], ["Si", 0.6667, 1.0, 0.4801], ["Si", 0.8333, 0.3333, 0.4801], ["Si", 0.0, 0.6667, 0.4801], ["Si", 0.0, 0.1667, 0.4801], ["C", 0.1667, 0.6667, 0.4665], ["C", 0.3333, 0.0, 0.4665], ["C", 0.1667, 0.1667, 0.4665], ["C", 0.3333, 0.5, 0.4665], ["C", 0.5, 0.8333, 0.4665], ["C", 0.5, 0.3333, 0.4665], ["C", 0.6667, 0.6667, 0.4665], ["C", 0.8333, 0.0, 0.4665], ["C", 0.6667, 0.1667, 0.4665], ["C", 0.8333, 0.5, 0.4665], ["C", 0.0, 0.8333, 0.4665], ["C", 0.0, 0.3333, 0.4665], ["Si", 0.1667, 0.6667, 0.426], ["Si", 0.3333, 0.0, 0.426], ["Si", 0.1667, 0.1667, 0.426], ["Si", 0.3333, 0.5, 0.426], ["Si", 0.5, 0.8333, 0.426], ["Si", 0.5, 0.3333, 0.426], ["Si", 0.6667, 0.6667, 0.426], ["Si", 0.8333, 0.0, 0.426], ["Si", 0.6667, 0.1667, 0.426], ["Si", 0.8333, 0.5, 0.426], ["Si", 0.0, 0.8333, 0.426], ["Si", 0.0, 0.3333, 0.426], ["C", 1.0, 0.5, 0.4126], ["C", 0.1667, 0.8333, 0.4126], ["C", 0.0, 0.0, 0.4126], ["C", 0.1667, 0.3333, 0.4126], ["C", 0.3333, 0.6667, 0.4126], ["C", 0.3333, 0.1667, 0.4126], ["C", 0.5, 0.5, 0.4126], ["C", 0.6667, 0.8333, 0.4126], ["C", 0.5, 1.0, 0.4126], ["C", 0.6667, 0.3333, 0.4126], ["C", 0.8333, 0.6667, 0.4126], ["C", 0.8333, 0.1667, 0.4126], ["Si", 1.0, 0.5, 0.372], ["Si", 0.1667, 0.8333, 0.372], ["Si", 0.0, 0.0, 0.372], ["Si", 0.1667, 0.3333, 0.372], ["Si", 0.3333, 0.6667, 0.372], ["Si", 0.3333, 0.1667, 0.372], ["Si", 0.5, 0.5, 0.372], ["Si", 0.6667, 0.8333, 0.372], ["Si", 0.5, 1.0, 0.372], ["Si", 0.6667, 0.3333, 0.372], ["Si", 0.8333, 0.6667, 0.372], ["Si", 0.8333, 0.1667, 0.372], ["C", 0.1667, 0.6667, 0.3584], ["C", 0.3333, 0.0, 0.3584], ["C", 0.1667, 0.1667, 0.3584], ["C", 0.3333, 0.5, 0.3584], ["C", 0.5, 0.8333, 0.3584], ["C", 0.5, 0.3333, 0.3584], ["C", 0.6667, 0.6667, 0.3584], ["C", 0.8333, 0.0, 0.3584], ["C", 0.6667, 0.1667, 0.3584], ["C", 0.8333, 0.5, 0.3584], ["C", 0.0, 0.8333, 0.3584], ["C", 0.0, 0.3333, 0.3584], ["H", 0.1667, 0.6667, 0.3355], ["H", 0.3333, 0.0, 0.3355], ["H", 0.1667, 0.1667, 0.3355], ["H", 0.3333, 0.5, 0.3355], ["H", 0.5, 0.8333, 0.3355], ["H", 0.5, 0.3333, 0.3355], ["H", 0.6667, 0.6667, 0.3355], ["H", 0.8333, 0.0, 0.3355], ["H", 0.6667, 0.1667, 0.3355], ["H", 0.8333, 0.5, 0.3355], ["H", 0.0, 0.8333, 0.3355], ["H", 0.0, 0.3333, 0.3355], ["Si", 0.0014, 0.4965, 0.0012], ["Si", 0.1626, 0.8298, 0.998], ["Si", 0.9954, 0.0094, 0.9993], ["Si", 0.1752, 0.3379, 0.0004], ["Si", 0.3343, 0.6702, 0.0013], ["Si", 0.3259, 0.1585, 0.9992], ["Si", 0.5003, 0.4991, 0.0008], ["Si", 0.6653, 0.8298, 0.9983], ["Si", 0.5013, 0.0026, 0.0006], ["Si", 0.665, 0.3345, 0.0028], ["Si", 0.8379, 0.6659, 0.9974], ["Si", 0.8283, 0.1664, 0.0013], ["C", 0.1652, 0.666, 0.0138], ["C", 0.3307, 0.9958, 0.0124], ["C", 0.1667, 0.168, 0.0134], ["C", 0.3365, 0.5044, 0.0144], ["C", 0.5025, 0.8357, 0.013], ["C", 0.4944, 0.3294, 0.0134], ["C", 0.6697, 0.6656, 0.0119], ["C", 0.8267, 0.9981, 0.0134], ["C", 0.665, 0.1677, 0.0156], ["C", 0.8354, 0.5005, 0.0137], ["C", 0.9993, 0.8389, 0.0114], ["C", 0.0023, 0.3304, 0.0128], ["Si", 0.1663, 0.6669, 0.054], ["Si", 0.3324, 0.9988, 0.0535], ["Si", 0.1668, 0.1667, 0.0539], ["Si", 0.3338, 0.5007, 0.0544], ["Si", 0.5011, 0.8341, 0.0538], ["Si", 0.498, 0.3319, 0.054], ["Si", 0.6678, 0.6668, 0.0533], ["Si", 0.8314, 0.9989, 0.0539], ["Si", 0.6662, 0.1663, 0.055], ["Si", 0.834, 0.5007, 0.0541], ["Si", 0.9997, 0.8346, 0.0529], ["Si", 0.0006, 0.3326, 0.054], ["C", 0.1667, 0.5, 0.0674], ["C", 0.3333, 0.8333, 0.0674], ["C", 0.1667, 1.0, 0.0674], ["C", 0.3333, 0.3333, 0.0674], ["C", 0.5, 0.6667, 0.0674], ["C", 0.5, 0.1667, 0.0674], ["C", 0.6667, 0.5, 0.0674], ["C", 0.8333, 0.8333, 0.0674], ["C", 0.6667, 1.0, 0.0674], ["C", 0.8333, 0.3333, 0.0674], ["C", 0.0, 0.6667, 0.0674], ["C", 0.0, 0.1667, 0.0674], ["Si", 0.1667, 0.5, 0.1081], ["Si", 0.3333, 0.8333, 0.1081], ["Si", 0.1667, 1.0, 0.1081], ["Si", 0.3333, 0.3333, 0.1081], ["Si", 0.5, 0.6667, 0.1081], ["Si", 0.5, 0.1667, 0.1081], ["Si", 0.6667, 0.5, 0.1081], ["Si", 0.8333, 0.8333, 0.1081], ["Si", 0.6667, 1.0, 0.1081], ["Si", 0.8333, 0.3333, 0.1081], ["Si", 0.0, 0.6667, 0.1081], ["Si", 0.0, 0.1667, 0.1081], ["C", 0.1667, 0.6667, 0.1216], ["C", 0.3333, 0.0, 0.1216], ["C", 0.1667, 0.1667, 0.1216], ["C", 0.3333, 0.5, 0.1216], ["C", 0.5, 0.8333, 0.1216], ["C", 0.5, 0.3333, 0.1216], ["C", 0.6667, 0.6667, 0.1216], ["C", 0.8333, 0.0, 0.1216], ["C", 0.6667, 0.1667, 0.1216], ["C", 0.8333, 0.5, 0.1216], ["C", 0.0, 0.8333, 0.1216], ["C", 0.0, 0.3333, 0.1216], ["Si", 0.1667, 0.6667, 0.1621], ["Si", 0.3333, 0.0, 0.1621], ["Si", 0.1667, 0.1667, 0.1621], ["Si", 0.3333, 0.5, 0.1621], ["Si", 0.5, 0.8333, 0.1621], ["Si", 0.5, 0.3333, 0.1621], ["Si", 0.6667, 0.6667, 0.1621], ["Si", 0.8333, 0.0, 0.1621], ["Si", 0.6667, 0.1667, 0.1621], ["Si", 0.8333, 0.5, 0.1621], ["Si", 0.0, 0.8333, 0.1621], ["Si", 0.0, 0.3333, 0.1621], ["C", 1.0, 0.5, 0.1755], ["C", 0.1667, 0.8333, 0.1755], ["C", 0.0, 0.0, 0.1755], ["C", 0.1667, 0.3333, 0.1755], ["C", 0.3333, 0.6667, 0.1755], ["C", 0.3333, 0.1667, 0.1755], ["C", 0.5, 0.5, 0.1755], ["C", 0.6667, 0.8333, 0.1755], ["C", 0.5, 1.0, 0.1755], ["C", 0.6667, 0.3333, 0.1755], ["C", 0.8333, 0.6667, 0.1755], ["C", 0.8333, 0.1667, 0.1755], ["Si", 1.0, 0.5, 0.2161], ["Si", 0.1667, 0.8333, 0.2161], ["Si", 0.0, 0.0, 0.2161], ["Si", 0.1667, 0.3333, 0.2161], ["Si", 0.3333, 0.6667, 0.2161], ["Si", 0.3333, 0.1667, 0.2161], ["Si", 0.5, 0.5, 0.2161], ["Si", 0.6667, 0.8333, 0.2161], ["Si", 0.5, 1.0, 0.2161], ["Si", 0.6667, 0.3333, 0.2161], ["Si", 0.8333, 0.6667, 0.2161], ["Si", 0.8333, 0.1667, 0.2161], ["C", 0.1667, 0.6667, 0.2297], ["C", 0.3333, 0.0, 0.2297], ["C", 0.1667, 0.1667, 0.2297], ["C", 0.3333, 0.5, 0.2297], ["C", 0.5, 0.8333, 0.2297], ["C", 0.5, 0.3333, 0.2297], ["C", 0.6667, 0.6667, 0.2297], ["C", 0.8333, 0.0, 0.2297], ["C", 0.6667, 0.1667, 0.2297], ["C", 0.8333, 0.5, 0.2297], ["C", 0.0, 0.8333, 0.2297], ["C", 0.0, 0.3333, 0.2297], ["H", 0.1667, 0.6667, 0.2526], ["H", 0.3333, 0.0, 0.2526], ["H", 0.1667, 0.1667, 0.2526], ["H", 0.3333, 0.5, 0.2526], ["H", 0.5, 0.8333, 0.2526], ["H", 0.5, 0.3333, 0.2526], ["H", 0.6667, 0.6667, 0.2526], ["H", 0.8333, 0.0, 0.2526], ["H", 0.6667, 0.1667, 0.2526], ["H", 0.8333, 0.5, 0.2526], ["H", 0.0, 0.8333, 0.2526], ["H", 0.0, 0.3333, 0.2526], ["O", 0.8553, 0.7825, 0.723], ["O", 0.7606, 0.8044, 0.8029], ["O", 0.1762, 0.6235, 0.9228], ["Si", 0.6613, 0.1807, 0.9543], ["O", 0.9565, 0.0277, 0.7091], ["O", 0.0154, 0.8721, 0.7761], ["O", 0.0553, 0.6916, 0.6685], ["O", 0.306, 0.1614, 0.6267], ["O", 0.3901, 0.5657, 0.7223], ["O", 0.1653, 0.5052, 0.8116], ["O", 0.0116, 0.2646, 0.9246], ["O", 0.2083, 0.3586, 0.9653], ["Si", 0.8764, 0.164, 0.848], ["O", 0.1934, 0.8503, 0.6252], ["O", 0.6793, 0.7306, 0.9066], ["O", 0.6716, 0.8291, 0.6195], ["O", 0.6725, 0.1405, 0.6678], ["O", 0.8586, 0.6541, 0.963], ["Si", 0.1835, 0.8526, 0.6598], ["O", 0.3473, 0.303, 0.923], ["O", 0.3609, 0.8018, 0.73], ["Si", 0.7992, 0.8085, 0.6339], ["O", 0.832, 0.6844, 0.6211], ["O", 0.8619, 0.3507, 0.7838], ["O", 0.6902, 0.3221, 0.8731], ["O", 0.4115, 0.0598, 0.7357], ["O", 0.4476, 0.0491, 0.8633], ["Si", 0.26, 0.1318, 0.9303], ["Si", 0.4845, 0.3859, 0.7645], ["Si", 0.259, 0.4408, 0.7391], ["O", 0.8682, 0.99, 0.7621], ["O", 0.804, 0.1763, 0.9663], ["O", 0.0361, 0.5977, 0.8535], ["O", 0.1515, 0.5095, 0.6662], ["Si", 0.3141, 0.9095, 0.7169], ["Si", 0.9691, 0.1004, 0.9332], ["O", 0.2709, 0.3237, 0.8375], ["Al", 0.0393, 0.4955, 0.7841], ["O", 0.8239, 0.1282, 0.8137], ["O", 0.1448, 0.2947, 0.7243], ["Al", 0.1212, 0.4997, 0.8489], ["O", 0.7195, 0.0931, 0.8644], ["O", 0.8513, 0.6891, 0.8692], ["Si", 0.0173, 0.5329, 0.6572], ["O", 0.5222, 0.0134, 0.6217], ["Si", 0.6921, 0.6142, 0.8865], ["O", 0.9862, 0.1051, 0.8575], ["O", 0.4986, 0.8201, 0.9213], ["Si", 0.1361, 0.1497, 0.8399], ["O", 0.4082, 0.5401, 0.6645], ["Si", 0.0288, 0.201, 0.6995], ["O", 0.2924, 0.5461, 0.8635], ["O", 0.1499, 0.8683, 0.723], ["Si", 0.6033, 0.6701, 0.7942], ["Si", 0.8183, 0.9074, 0.731], ["O", 0.644, 0.2197, 0.8242], ["Si", 0.7379, 0.3792, 0.9055], ["O", 0.0555, 0.0769, 0.8087], ["Si", 0.7753, 0.2702, 0.6893], ["O", 0.7109, 0.7261, 0.663], ["O", 0.2958, 0.9518, 0.7879], ["Si", 0.3915, 0.4886, 0.8499], ["O", 0.6645, 0.8182, 0.9629], ["O", 0.2964, 0.1296, 0.9643], ["O", 0.3428, 0.6815, 0.9668], ["Al", 0.3163, 0.5449, 0.7902], ["O", 0.6644, 0.2994, 0.6228], ["O", 0.1516, 0.8441, 0.8786], ["Si", 0.5311, 0.3273, 0.7002], ["Si", 0.4377, 0.0791, 0.7703], ["O", 0.6105, 0.5335, 0.7802], ["Al", 0.0064, 0.6481, 0.9473], ["O", 0.3352, 0.4029, 0.7684], ["O", 0.5392, 0.5138, 0.6232], ["O", 0.3625, 0.5431, 0.9232], ["O", 0.2269, 0.0885, 0.8561], ["O", 0.1484, 0.8055, 0.9633], ["Si", 0.6185, 0.1655, 0.8573], ["O", 0.814, 0.1628, 0.6213], ["O", 0.949, 0.9599, 0.6247], ["Si", 0.5674, 0.5616, 0.6572], ["O", 0.6566, 0.8664, 0.7245], ["Si", 0.9259, 0.9416, 0.79], ["O", 0.9987, 0.5143, 0.623], ["O", 0.0822, 0.672, 0.7828], ["O", 0.6598, 0.2896, 0.7084], ["O", 0.1988, 0.373, 0.6239], ["O", 0.1811, 0.5047, 0.76], ["Si", 0.6665, 0.1538, 0.6339], ["Al", 0.4819, 0.7446, 0.7348], ["Si", 0.1211, 0.8287, 0.7932], ["O", 0.4913, 0.7015, 0.774], ["O", 0.6598, 0.3202, 0.9679], ["O", 0.3306, 0.6561, 0.6231], ["O", 0.1144, 0.9556, 0.6706], ["Al", 0.2387, 0.154, 0.6615], ["O", 0.117, 0.2132, 0.6713], ["Al", 0.0382, 0.4342, 0.9305], ["O", 0.6776, 0.4906, 0.9088], ["Si", 0.6611, 0.84, 0.9281], ["O", 0.4538, 0.2371, 0.779], ["O", 0.8938, 0.231, 0.7026], ["Si", 0.3543, 0.4228, 0.9447], ["Si", 0.7358, 0.2017, 0.7982], ["O", 0.6722, 0.2203, 0.921], ["O", 0.3263, 0.0595, 0.9096], ["O", 0.8047, 0.9952, 0.9215], ["Si", 0.2887, 0.0083, 0.8764], ["O", 0.5224, 0.0303, 0.9653], ["O", 0.5458, 0.5334, 0.8653], ["Si", 0.2742, 0.5168, 0.6445], ["O", 0.9813, 0.0546, 0.9663], ["O", 0.4607, 0.582, 0.818], ["Al", 0.0212, 0.8879, 0.7057], ["O", 0.379, 0.2087, 0.6866], ["O", 0.4924, 0.4893, 0.9658], ["Si", 0.3456, 0.6807, 0.9322], ["O", 0.598, 0.0957, 0.7769], ["O", 0.0931, 0.0679, 0.92], ["O", 0.9064, 0.4802, 0.917], ["O", 0.6013, 0.4606, 0.6773], ["O", 0.9729, 0.3318, 0.8546], ["O", 0.8703, 0.4204, 0.6726], ["O", 0.0091, 0.4959, 0.9655], ["Si", 0.0187, 0.735, 0.8571], ["O", 0.3244, 0.9066, 0.6807], ["O", 0.0618, 0.8219, 0.8263], ["O", 0.5073, 0.3863, 0.7309]]}, "definitions": "The barrier for holes is the channel's valence edge less the insulator's, and that for electrons is the insulator's conduction edge less the channel's. By our own rule, the glass's valence edge passes over one filled level for every 20 anions, which in oxides usually puts it 0.2 to 0.7 eV under the highest, and with nitrogen can put it further. Its conduction edge passes over up to as many empty levels that are spread over fewer than ten atoms.", "run_times": ["r²SCAN and HSE06 on the channel's crystal (8 atoms): 8 s on 16 vCPUs (Intel Xeon).", "melt, quench and vibrations of the glass with PET-MAD, 6 runs (116 atoms): 2,184 to 2,346 s each on 4 vCPUs (AMD EPYC).", "r²SCAN relaxation of the glass in the DFT code, 6 runs (116 atoms): 107 to 225 s each on 16 vCPUs (AMD EPYC, Intel Xeon).", "levels of the glass in the DFT code, once with HSE06 and twice with dielectric-dependent PBE0, 6 runs (116 atoms): 189 to 423 s each on 16 vCPUs (AMD EPYC).", "melt and quench of the insulator on the channel with PET-MAD, 10 runs (296 atoms): 712 to 4,034 s each on 16 vCPUs (AMD EPYC, Intel Xeon).", "r²SCAN relaxation of the stack in the DFT code, 10 runs (392 atoms): 170 to 347 s each on 16 vCPUs (AMD EPYC, Intel Xeon)."]}